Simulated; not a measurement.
{"material": "amorphous Zr₅₀Pb₂₅Ti₂₅ oxide", "nominal_atomic_percent": {"O": 63.64, "Pb": 9.09, "Ti": 9.09, "Zr": 18.18}, "how_its_cells_were_made": "The learned potential PET-MAD-S 1.6 cooled 6 melts of about 99 atoms (starting temperature 3900 to 4300 K) at 85 to 95 K/ps, with its pressure corrected to DFT's, to 45% of their starting temperature, and then to 300 K in a few ps. VASP, in r²SCAN+rVV10 without spin, then relaxed each glass's atoms and volume at 0 K. Springs kept the hot anions from pairing. So fast a quench leaves more disorder than a real glass has, and the composition may really crystallise or unmix.", "cell": "Number 5 of 6. One cell's values scatter about the glass's.", "atoms_in_the_cell": {"O": 63, "Pb": 9, "Ti": 9, "Zr": 18}, "structure": {"method": "A learned potential's quench, last relaxed in r²SCAN+rVV10 by our DFT code.", "cubic_cell_side_angstrom": 11.234, "positions_angstrom": {"O": [[8.39, 2.19, 10.17], [6.11, 4.75, 8.73], [6.16, 5.45, 5.94], [9.37, 9.63, 9.92], [10.81, 2.13, 1.16], [4.54, 2.55, 8.22], [6.85, 0.18, 10.22], [8.34, 0.69, 3.76], [3.48, 2.57, 10.46], [8.91, 10.81, 7.18], [3.17, 8.08, 4.62], [2.3, 10.26, 2.49], [2.96, 0.98, 4.76], [4.94, 9.71, 3.44], [4.93, 5.32, 0.15], [3.05, 6.13, 2.39], [7.31, 9.47, 5.13], [6.99, 5.91, 1.99], [3.73, 10.95, 9.59], [8.76, 5.81, 8.4], [1.81, 5.4, 10.62], [3.8, 10.34, 6.48], [2.5, 1.21, 7.57], [10.08, 8.8, 5.08], [10.48, 4.88, 0.54], [2.86, 5.53, 5.35], [11.07, 9.61, 1.13], [10.96, 0.15, 3.23], [1.71, 3.53, 1.74], [8.92, 6.31, 5.25], [7.67, 8.3, 7.62], [10.33, 8.59, 7.67], [7.94, 2.65, 7.7], [10.2, 3.97, 9.38], [7.37, 9.33, 2.02], [6.02, 2.47, 11.13], [1.1, 2.3, 9.84], [0.67, 7.0, 5.65], [4.76, 3.06, 5.73], [6.16, 0.58, 1.84], [6.02, 0.63, 7.86], [8.11, 7.64, 10.96], [8.94, 0.17, 1.02], [1.97, 8.39, 7.45], [9.53, 7.72, 2.1], [4.37, 3.49, 1.94], [6.53, 3.88, 3.5], [1.2, 9.94, 4.86], [8.04, 2.6, 1.65], [4.07, 6.4, 7.81], [0.58, 5.42, 3.6], [0.97, 10.02, 9.62], [10.16, 0.81, 9.02], [7.7, 4.77, 11.07], [10.21, 2.71, 3.65], [2.63, 4.22, 7.77], [9.32, 5.29, 2.89], [0.84, 7.93, 3.13], [6.04, 7.22, 3.95], [0.45, 5.81, 8.16], [5.84, 0.73, 4.95], [10.71, 7.13, 10.35], [0.58, 10.6, 7.16]], "Pb": [[7.43, 2.4, 5.03], [0.67, 0.99, 5.39], [5.45, 7.94, 6.0], [10.07, 4.89, 6.75], [1.28, 8.39, 11.19], [2.09, 1.48, 0.73], [3.29, 3.33, 3.99], [5.53, 6.65, 9.75], [5.47, 7.93, 1.97]], "Ti": [[8.61, 9.22, 6.3], [2.6, 2.69, 8.76], [0.42, 8.79, 6.21], [2.22, 6.68, 3.94], [0.13, 5.44, 10.0], [0.65, 9.8, 2.85], [10.65, 10.33, 8.69], [9.63, 1.28, 2.59], [7.31, 1.2, 0.63]], "Zr": [[6.71, 10.7, 3.46], [3.27, 10.17, 4.38], [10.41, 2.27, 10.44], [4.84, 4.53, 7.17], [7.97, 0.82, 8.53], [5.07, 1.21, 9.75], [2.5, 10.38, 8.11], [8.96, 7.73, 9.05], [7.97, 4.05, 9.21], [11.0, 4.01, 2.35], [8.99, 9.33, 0.81], [8.79, 6.06, 1.0], [4.54, 1.16, 6.47], [10.35, 6.91, 3.85], [2.15, 6.3, 7.12], [6.32, 3.94, 1.4], [7.22, 5.66, 4.16], [3.16, 4.78, 0.89]]}}, "density": {"method": "The volume that VASP's r²SCAN+rVV10 gave after the learned potential's quench.", "known_error": "It was 4% from the measured density (root mean square) in 45 oxide glasses and dense films.", "g_per_cm3": 5.79}, "thermal_conductivity": {"method": "Calculated by the harmonic theory of Allen and Feldman, in r²SCAN+rVV10 without spin, by our plane-wave PAW DFT code. That relaxed the cell's atoms again at its volume, to 0.003 eV/Å, and found its force constants by perturbation theory, at 500 eV and Γ. They were interpolated to 4×4×4 wavevectors, with the long-ranged forces of the Born charges. A mode's diffusivity sums its couplings to the others by the heat flux, and we gave that sum's delta function a Gaussian's standard deviation of 1.1 meV, which is four spacings of the lower half of the modes. The modes have Bose–Einstein statistics, and the structure is frozen at every temperature. Anharmonicity, the long free paths of sound waves, any electrons' heat and a film's interfaces are left out.", "known_error": "It usually reads low, and it failed its check on films. For about 55 bulk oxide glasses at room temperature, it gave a median 0.8 of the measured value, and 0.65 to 1.1 for eight in ten. About a quarter of those were measured as diffusivities, which we multiplied by our own heat capacities. For 19 oxide and nitride films the median was 0.8 too, but that range was 0.5 to 1.6, and it predicted the changes between one laboratory's films no better than assuming none. In–Zn and In–Ga–Zn oxides read 0.45 to 0.75, and no oxide of Hf or Zr could be checked. Other temperatures are nearly unchecked, and the cold values can be much lower still, as Si₃N₄'s was at 100 K.", "cautions": ["Some of these results are doubtful; see the notes after them."], "at_300_k_w_per_m_k": 0.764, "along_x_y_and_z_at_300_k_w_per_m_k": [0.745, 0.758, 0.789], "by_temperature_w_per_m_k": {"100 K": 0.365, "150 K": 0.516, "200 K": 0.628, "250 K": 0.707, "300 K": 0.764, "400 K": 0.834, "500 K": 0.873, "600 K": 0.897}, "notes_on_the_results": {"cautions": ["In this cell, some interpolated modes away from Γ are imaginary, and are left out."]}}, "dielectric_response": {"method": "Perturbation theory in r²SCAN+rVV10 by our DFT code, on a shifted 2×2×2 mesh, with the ions' part from the harmonic modes at Γ. One soft mode can dominate that part in a cell.", "known_error": "These weren't themselves checked against measurements. In 356 oxide cells both constants were a median 2% above those of a method in VASP, whose static constant erred by about 25% against measured oxides. That one was 1.6 to 1.8 times too high for five of nine films with much La or Zr, and only 0.4 to 0.6 of the four highest measured constants, those of Nb₂O₅, SrTa₂O₆, LaLuO₃ and a bismuth borate.", "electronic_dielectric_constant": 4.74, "static_dielectric_constant": 24.7, "mean_born_charges_e": {"O": -2.62, "Pb": 3.04, "Ti": 4.79, "Zr": 5.26}}, "run_times": ["r²SCAN+rVV10 relaxation, perturbation theory with a field and Allen–Feldman sums in our DFT code (99 atoms): 792 s on 16 vCPUs (AMD EPYC)."]}